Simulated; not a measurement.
{"material": "HfO2 with La on 6.25% of the cation sites and compensating vacancies on 1.56% of the O sites, as a (001) film at +2% biaxial strain", "series": ["Fluorite oxides with 2 La on cation sites and 1 anion vacancy, in a cell of 32 formula units, as a (001) film at +2% strain: the host changes", "HfO2 with 2 X on cation sites and 1 anion vacancy, in a cell of 32 formula units, as a (001) film at +2% strain: the element X changes", "HfO2 with 2 La on cation sites and 1 anion vacancy, in a cell of 32 formula units, as a (001) film: the strain changes", "HfO2 with 2n La on cation sites and n anion vacancies, in a cell of 32 formula units, as a (001) film at +2% strain: the number n changes"], "method": "Plane-wave PAW DFT in our DFT code, with static nuclei, in a neutral periodic cell of 32 formula units, Hf30La2O63. Structures were searched with the learned potential PET-MAD, which also proposed the steps, and relaxed on r²SCAN+rVV10's forces at the k-point (¼, ¼, ¼). Values in r²SCAN, PBEsol and LDA are each relaxed again in that functional, on its own lattice, and HSE06's are single points on the r²SCAN+rVV10 structures. Energies, gaps and charges are taken on four k-points that include Γ, after a search for lower electronic states, which also tries spin in the main method, and in the others if the gap is narrow. A gap is between the last filled and the first empty level there, a defect's included. The smooth cutoff is centred at 570 eV, or 510 eV in HSE06. The film is a bulk cell with no surfaces, whose plane is held at this strain from the same composition's stress-free polar phase (positive is tensile). It can stretch and shear out of that plane. The polar phase's long axis is a, its polar and spacer layers alternate along b, and its polar axis is c. Space groups are those of the pure oxides. Each phase was tested for a plateau by relaxing its atoms further, towards 0.001 eV/Å, and then its cell if they moved, and any fall of over 0.5 meV per formula unit was kept. The cations are in one fixed quasi-random arrangement. Coordinations are Hoppe's effective ones, with their weighted bond lengths. PET-MAD tried each compensating vacancy or guest anion on each site in turn, separately in each stress-free phase. The search for the tetragonal phase leans against forms in which Hf and Zr lose their eighth bond, and of two searches for a sevenfold phase, one that keeps it whole is preferred to one that half collapses. Each rival phase is clamped to the same plane, in the lowest of the orientations that fit it best. The polar phase has the film's named orientation, and is listed again in its own lowest one, which is the fair match for its rivals. Lattices are in the first one's axes. The orientations that are tried follow the pure phase's shape and symmetry, so with dopants or vacancies an untried one can lie lower. The other methods keep the main one's orientations, which needn't be their lowest, as the functionals differ in how far they favour a denser one. A phase that wasn't found may last in an orientation that fits less well. Two cells' levels are lined up by the mean electrostatic potential at their O atoms. There is no vibrational, surface or interface energy.", "known_errors": ["The checks against measurements give mean differences, for r²SCAN+rVV10 unless another method is named. Our marks were set beforehand. A value's is in brackets, and changes between compositions or stresses have to be within 50% of their size, with 80% going the right way.", "The polar phase's lattice constants, against measured ones of HfO2 with Ce, Y or Zr and of ZrO2: 0.6% off on 16 values (mark 1%). This met our marks.", "The HSE06 gap, against a film of Hf0.5Zr0.5O2: 6% too high on 1 value (mark 10%). This met our marks.", "The tetragonal phase's energy over the monoclinic's at 0 K, against the heats of that change in hot HfO2 and ZrO2: 28% too high on 2 values (mark 30%); the change is 98% off. This missed our marks.", "Whether the dopants with which one lab found a high remanent polarisation (Y, La, Sr, Ba, Nd, Sm and Er) favour polar over monoclinic HfO2, at 6.25%, more than those with a low one (Al, Ga, In, Mg, Co and Ni): 42 of 42 pairs go the right way. This met our marks. The order within either group wasn't tested.", "Which way HfO2's phases move with more Y, Sr, Ba, Mg or Ce, against experiment: 5 of 6 go the right way. This met our marks. The wrong one is Mg's.", "Other dopants weren't checked, nor the effects of vacancies or strain.", "VASP's r²SCAN+rVV10 differs by 6% on 23 energies (of 36 meV per formula unit on average).", "In undoped crystals, on 33 energies (of 47 meV per formula unit on average), the differences from the RPA are 6% for r²SCAN+rVV10, 33% for r²SCAN, 13% for PBEsol, 35% for LDA and 50% for HSE06.", "A doped cell's stress-free phases are searched twice, the second time harder. So a lower form may remain.", "Another quasi-random arrangement of the dopants changed 84 energies between phases by 24% on average, and 28 meV per formula unit at most."], "energy_over_the_polar_phase_meV_per_formula_unit": {"monoclinic (P2₁/c)": {"r²SCAN+rVV10": -42.0, "r²SCAN": -58.7, "PBEsol": -58.7, "LDA": -47.9, "HSE06": -59.9, "methods_agree_on_the_sign": "yes"}, "antipolar orthorhombic (Pbca)": {"r²SCAN+rVV10": -20.9, "r²SCAN": -14.0, "PBEsol": -17.8, "LDA": -22.6, "HSE06": -7.8, "methods_agree_on_the_sign": "yes"}, "best-oriented polar": {"r²SCAN+rVV10": -15.8, "r²SCAN": -15.5, "PBEsol": -14.6, "LDA": -14.8, "HSE06": -11.4, "methods_agree_on_the_sign": "yes"}}, "lowest_of_these": {"r²SCAN+rVV10": "monoclinic", "r²SCAN": "monoclinic", "PBEsol": "monoclinic", "LDA": "monoclinic", "HSE06": "monoclinic"}, "changes": {"from": "HfO2 with La on 6.25% of the cation sites and compensating vacancies on 1.56% of the O sites, as a (001) film at 0% biaxial strain", "the monoclinic (P2₁/c) phase's energy over that of the polar phase in the film's named orientation, in meV per formula unit": {"r²SCAN+rVV10": -29.4, "r²SCAN": -33.4, "PBEsol": -31.4, "LDA": -30.6, "HSE06": -29.9, "methods_agree_on_the_sign": "yes"}, "the antipolar orthorhombic (Pbca) phase's energy over that of the polar phase in the film's named orientation, in meV per formula unit": {"r²SCAN+rVV10": -10.8, "r²SCAN": -7.8, "PBEsol": -10.0, "LDA": -12.7, "HSE06": -1.4, "methods_agree_on_the_sign": "too close to tell"}, "the best-oriented polar phase's energy over that of the polar phase in the film's named orientation, in meV per formula unit": {"r²SCAN+rVV10": -15.8, "r²SCAN": -15.5, "PBEsol": -14.6, "LDA": -14.8, "HSE06": -11.4, "methods_agree_on_the_sign": "yes"}, "the polar phase's gap, in eV": {"r²SCAN+rVV10": -0.04, "r²SCAN": -0.02, "PBEsol": -0.02, "LDA": -0.03, "HSE06": -0.04, "methods_agree_on_the_sign": "too close to tell"}, "the polar phase's last filled and first empty levels, in eV": {"HSE06": [-0.05, -0.09]}}, "phases": {"polar orthorhombic (Pca2₁)": {"search": "PET-MAD relaxed 17 starts, of which 17 kept this phase, and r²SCAN+rVV10 refined 1.", "r²SCAN+rVV10": {"a_b_c_A": [5.369, 5.144, 5.033], "angles_deg": [89.8, 90.0, 90.0], "volume_per_cation_site_A3": 34.75, "by_element": {"La": {"coordination": 6.5, "bond_A": 2.405, "bader_charge_e": 2.15}, "Hf": {"coordination": 6.5, "bond_A": 2.138, "bader_charge_e": 2.73}, "O": {"coordination": 3.3, "bond_A": 2.144, "bader_charge_e": -1.37}}, "mean_anion_shifts_from_fluorite_A": {"tetragonal_along_a": 0.373, "polar_along_c": 0.251, "antipolar_along_c": 0.264}, "mean_stress_in_the_plane_GPa": 7.7, "rms_shift_from_the_pure_phase_A": 0.14}, "r²SCAN": {"a_b_c_A": [5.387, 5.158, 5.054], "angles_deg": [89.7, 90.0, 90.0]}, "PBEsol": {"a_b_c_A": [5.364, 5.145, 5.028], "angles_deg": [89.7, 90.0, 90.0]}, "LDA": {"a_b_c_A": [5.315, 5.103, 4.978], "angles_deg": [89.8, 90.0, 90.0]}, "gap_eV": {"r²SCAN+rVV10": 3.94, "r²SCAN": 4.01, "PBEsol": 3.48, "LDA": 3.44, "HSE06": 5.01}, "lowest_sites_found": [{"what": "anion vacancy", "bonded_sites": ["Hf", "Hf", "La"], "nearest_dopant_A": 2.1}]}, "monoclinic (P2₁/c)": {"search": "PET-MAD relaxed 20 starts, of which 20 kept this phase, and r²SCAN+rVV10 refined 2.", "r²SCAN+rVV10": {"a_b_c_A": [5.369, 5.144, 5.143], "angles_deg": [90.1, 99.1, 90.0], "volume_per_cation_site_A3": 35.06, "by_element": {"La": {"coordination": 6.1, "bond_A": 2.349, "bader_charge_e": 2.14}, "Hf": {"coordination": 6.6, "bond_A": 2.123, "bader_charge_e": 2.72}, "O": {"coordination": 3.3, "bond_A": 2.131, "bader_charge_e": -1.36}}, "mean_stress_in_the_plane_GPa": -0.4}, "r²SCAN": {"a_b_c_A": [5.387, 5.158, 5.159], "angles_deg": [90.1, 99.2, 90.0]}, "PBEsol": {"a_b_c_A": [5.364, 5.145, 5.147], "angles_deg": [90.1, 99.5, 90.0]}, "LDA": {"a_b_c_A": [5.315, 5.103, 5.101], "angles_deg": [90.1, 99.5, 90.0]}, "gap_eV": {"r²SCAN+rVV10": 4.02, "r²SCAN": 4.09, "PBEsol": 3.54, "LDA": 3.48, "HSE06": 5.06}, "last_filled_and_first_empty_levels'_shifts_from_the_polar_phase_eV": {"HSE06": [0.11, 0.16]}, "lowest_sites_found": [{"what": "anion vacancy", "bonded_sites": ["Hf", "Hf", "La"], "nearest_dopant_A": 2.1}]}, "antipolar orthorhombic (Pbca)": {"search": "PET-MAD relaxed 18 starts, of which 18 kept this phase, and r²SCAN+rVV10 refined 1.", "r²SCAN+rVV10": {"a_b_c_A": [5.369, 5.144, 4.949], "angles_deg": [90.3, 90.2, 90.0], "volume_per_cation_site_A3": 34.17, "by_element": {"La": {"coordination": 6.5, "bond_A": 2.398, "bader_charge_e": 2.14}, "Hf": {"coordination": 6.7, "bond_A": 2.144, "bader_charge_e": 2.73}, "O": {"coordination": 3.3, "bond_A": 2.148, "bader_charge_e": -1.37}}, "mean_stress_in_the_plane_GPa": 6.6}, "r²SCAN": {"a_b_c_A": [5.387, 5.158, 4.968], "angles_deg": [90.3, 90.2, 90.0]}, "PBEsol": {"a_b_c_A": [5.364, 5.145, 4.948], "angles_deg": [90.3, 90.2, 90.0]}, "LDA": {"a_b_c_A": [5.315, 5.103, 4.903], "angles_deg": [90.3, 90.2, 90.0]}, "gap_eV": {"r²SCAN+rVV10": 4.22, "r²SCAN": 4.61, "PBEsol": 3.73, "LDA": 3.64, "HSE06": 5.3}, "last_filled_and_first_empty_levels'_shifts_from_the_polar_phase_eV": {"HSE06": [0.0, 0.29]}, "lowest_sites_found": [{"what": "anion vacancy", "bonded_sites": ["Hf", "Hf", "La"], "nearest_dopant_A": 2.0}]}, "tetragonal (P4₂/nmc)": {"search": "PET-MAD relaxed 1 start, of which 0 kept this phase, and r²SCAN+rVV10 refined 1.", "not_found": "In r²SCAN+rVV10 it relaxed to a structure nearer to the monoclinic phase. It ended 0.16 Å rms from the pure monoclinic phase, with 0 atoms over 0.7 Å from its sites, and 17% of the way to the tetragonal phase. That end lies at -34.0 meV per formula unit from the polar phase."}, "non-polar orthorhombic (Pbcn)": {"search": "PET-MAD relaxed 2 starts, of which 0 kept this phase, and r²SCAN+rVV10 refined 1.", "not_found": "In r²SCAN+rVV10 it relaxed to a structure nearer to the polar phase. It ended 0.13 Å rms from the pure polar phase, with 0 atoms over 0.7 Å from its sites, and 8% of the way to another variant of it. That end lies at -8.6 meV per formula unit from the polar phase."}, "best-oriented polar": {"search": "PET-MAD relaxed 18 starts, of which 18 kept this phase, and r²SCAN+rVV10 refined 2.", "r²SCAN+rVV10": {"a_b_c_A": [5.369, 5.144, 4.991], "angles_deg": [89.7, 90.0, 90.0], "volume_per_cation_site_A3": 34.46, "by_element": {"La": {"coordination": 6.5, "bond_A": 2.4, "bader_charge_e": 2.14}, "Hf": {"coordination": 6.5, "bond_A": 2.135, "bader_charge_e": 2.73}, "O": {"coordination": 3.3, "bond_A": 2.14, "bader_charge_e": -1.37}}, "mean_stress_in_the_plane_GPa": 5.2}, "r²SCAN": {"a_b_c_A": [5.387, 5.158, 5.009], "angles_deg": [89.7, 90.0, 90.0]}, "PBEsol": {"a_b_c_A": [5.364, 5.145, 4.989], "angles_deg": [89.7, 90.1, 90.0]}, "LDA": {"a_b_c_A": [5.315, 5.103, 4.942], "angles_deg": [89.7, 90.1, 90.0]}, "gap_eV": {"r²SCAN+rVV10": 4.02, "r²SCAN": 4.08, "PBEsol": 3.55, "LDA": 3.52, "HSE06": 5.1}, "last_filled_and_first_empty_levels'_shifts_from_the_polar_phase_eV": {"HSE06": [-0.01, 0.08]}}}, "r²SCAN+rVV10_structure_of_the_polar_phase": {"cell_A": [[10.737, 0.0, 0.0], [0.0, 10.288, 0.0], [0.003, 0.041, 10.066]], "fractional_positions": {"La": "0.0058 0.0002 0.0030; 0.2454 0.4955 0.2467", "Hf": "0.0145 0.0082 0.5003; 0.9783 0.2483 0.2558; 0.9791 0.2461 0.7524; 0.0109 0.5104 0.9992; 0.0174 0.5076 0.5032; 0.9873 0.7403 0.2514; 0.9837 0.7372 0.7451; 0.2333 0.0119 0.2576; 0.2342 0.0028 0.7433; 0.2602 0.2313 0.9785; 0.2645 0.2391 0.5055; 0.2337 0.5083 0.7534; 0.2693 0.7461 0.0008; 0.2669 0.7444 0.5012; 0.5155 0.0092 0.0011; 0.5183 0.0058 0.5032; 0.5010 0.2359 0.2580; 0.4847 0.2437 0.7511; 0.5143 0.5104 0.9945; 0.5136 0.5123 0.4959; 0.4873 0.7496 0.2502; 0.4838 0.7429 0.7494; 0.7394 0.0084 0.2495; 0.7329 0.0072 0.7513; 0.7613 0.2480 0.0017; 0.7657 0.2434 0.5031; 0.7340 0.5147 0.2523; 0.7308 0.5081 0.7463; 0.7656 0.7379 0.9952; 0.7671 0.7452 0.4999", "O": "0.1523 0.1582 0.1311; 0.1088 0.1439 0.3746; 0.1376 0.1371 0.6203; 0.1226 0.1534 0.8631; 0.0521 0.4090 0.1766; 0.1709 0.3984 0.4452; 0.0643 0.4112 0.6874; 0.1874 0.4126 0.9456; 0.1294 0.6587 0.1173; 0.1119 0.6437 0.3786; 0.1405 0.6397 0.6235; 0.1097 0.6346 0.8684; 0.0756 0.9097 0.2068; 0.1886 0.9154 0.4394; 0.0662 0.9055 0.6787; 0.1927 0.9011 0.9145; 0.3925 0.1424 0.1194; 0.3672 0.1141 0.3723; 0.3913 0.1113 0.6221; 0.3646 0.1000 0.8696; 0.4162 0.3553 0.4063; 0.3141 0.3386 0.6811; 0.4249 0.3463 0.9239; 0.3975 0.6252 0.1174; 0.3725 0.6233 0.3789; 0.3864 0.6057 0.6261; 0.3619 0.6112 0.8734; 0.3244 0.8583 0.1705; 0.4328 0.8507 0.4245; 0.3225 0.8419 0.6737; 0.4393 0.8434 0.9244; 0.6388 0.1427 0.1281; 0.6177 0.1404 0.3805; 0.6395 0.1421 0.6282; 0.6062 0.1428 0.8780; 0.5423 0.4080 0.1713; 0.6720 0.4034 0.4209; 0.5640 0.4057 0.6701; 0.6744 0.4073 0.9221; 0.6394 0.6393 0.1231; 0.6140 0.6447 0.3727; 0.6355 0.6411 0.6208; 0.6136 0.6439 0.8711; 0.5713 0.9134 0.1781; 0.6831 0.9069 0.4248; 0.5687 0.9071 0.6762; 0.6836 0.9113 0.9291; 0.8766 0.1254 0.1356; 0.8613 0.1083 0.3807; 0.8896 0.1105 0.6259; 0.8492 0.1216 0.8689; 0.8049 0.3515 0.1769; 0.9244 0.3467 0.4287; 0.8158 0.3456 0.6753; 0.9312 0.3413 0.9304; 0.8846 0.6121 0.1229; 0.8614 0.6100 0.3724; 0.8854 0.6083 0.6219; 0.8581 0.5946 0.8724; 0.8265 0.8516 0.1666; 0.9321 0.8415 0.4297; 0.8157 0.8438 0.6744; 0.9243 0.8187 0.9151"}}, "run_times": ["one phase's search with PET-MAD, and its r²SCAN+rVV10 relaxations in our DFT code, 5 runs (95 atoms): 601 to 1,391 s each on 4 vCPUs (AMD EPYC).", "one phase's search with PET-MAD, and its r²SCAN+rVV10 relaxations in our DFT code, 5 runs (95 atoms): 618 to 1,743 s each on 8 vCPUs (AMD EPYC).", "tighter r²SCAN+rVV10 relaxations of the phases in our DFT code, 5 runs (95 atoms): 70 to 163 s each on 8 vCPUs (AMD EPYC 9755, Intel Xeon).", "one phase's r²SCAN+rVV10 relaxations in our DFT code as a clamped film, with starts and steps from PET-MAD, 6 runs (95 atoms): 237 to 735 s each on 8 vCPUs (AMD EPYC, AMD EPYC 9755, Intel Xeon, Intel Xeon Platinum 8488C).", "r²SCAN+rVV10 single points in our DFT code, with a search for lower electronic states and Bader charges (95 atoms): 1,961 s on 8 vCPUs (AMD EPYC 9755).", "the phases, bands and saddle relaxed again in r²SCAN, in our DFT code, with steps from PET-MAD (95 atoms): 3,629 s on 8 vCPUs (AMD EPYC 9755).", "tighter r²SCAN relaxations of the phases in our DFT code (95 atoms): 344 s on 8 vCPUs (AMD EPYC 9755).", "r²SCAN single points in our DFT code, with a search for lower electronic states (95 atoms): 1,038 s on 8 vCPUs (AMD EPYC 9755).", "the phases, bands and saddle relaxed again in PBEsol, in our DFT code, with steps from PET-MAD (95 atoms): 2,109 s on 8 vCPUs (Intel Xeon 6975P-C).", "tighter PBEsol relaxations of the phases in our DFT code (95 atoms): 190 s on 8 vCPUs (AMD EPYC 9755).", "PBEsol single points in our DFT code, with a search for lower electronic states (95 atoms): 212 s on 8 vCPUs (AMD EPYC 9755).", "the phases, bands and saddle relaxed again in LDA, in our DFT code, with steps from PET-MAD (95 atoms): 2,843 s on 8 vCPUs (AMD EPYC 9755).", "tighter LDA relaxations of the phases in our DFT code (95 atoms): 247 s on 8 vCPUs (AMD EPYC 9755).", "LDA single points in our DFT code, with a search for lower electronic states (95 atoms): 253 s on 8 vCPUs (AMD EPYC 9755).", "HSE06 single points in our DFT code, with a search for lower electronic states (95 atoms): 67 s on one H100."]}